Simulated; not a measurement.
{"formula": "LaNi2Al", "space_group": "Pmmn", "property": "orbital make-up of the electronic states", "method": {"name": "r²SCAN, with Löwdin's projections of the states", "program": "our DFT code", "known_error": "In our tests on 61 crystals, our DFT code and VASP agreed within 0.05 eV on a centre and 1 point on a share nine times in ten, but another choice of orbitals often changes a share by 10 to 60% of itself, and typically moves a centre by 0.1 eV, or by 0.3 for an early metal's d and 0.7 for a metal's p."}, "notes": ["Our DFT code projects the states on free atoms' orbitals, made orthogonal by Löwdin's method, and our own script averages over energy, so counts and shares are approximate.", "A shell's centre is the mean energy of the middle 80% of its filled states, over all its element's atoms, and its marks are the means around their 10% and 90% points. Its count includes its share of the bonds, so a formally empty shell has one too.", "Energies are from the Fermi level, and states are counted down to −12 eV, or −17 for La 5d and Al 3p. A shell may have gaps between its marks, so its centre is a mean and needn't be a level. Weight in a distant band can pull a mark far out, and the centre too.", "Densities of states are of both spins, and are converged to about 5%, except beside narrow peaks and in dips. Those at the Fermi level are averaged over about 0.1 eV, so beside a steep edge they take in its tail.", "The rest of the states lies in shells that aren't named, such as most elements' outer s, or in no orbital, as between the atoms. Most metals' empty p shells aren't projected on, so their neighbours' counts and shares take in part of that weight.", "The d shell of La is wide enough to take in part of the neighbours' states, so its weight in the filled states and at the Fermi level can be too high.", "The f shell of La is empty in the free atom, so its count is mixed in from other states, and its weight in the filled states and at the Fermi level depends much on the projection."], "values": {"filled_shells": {"La 5d": {"electrons_per_atom": 2.2, "centre_eV": -2.49, "lower_mark_eV": -5.5, "upper_mark_eV": -0.5}, "La 4f": {"electrons_per_atom": 0.2, "centre_eV": -1.81, "lower_mark_eV": -3.7, "upper_mark_eV": -0.4}, "Ni 3d": {"electrons_per_atom": 8.9, "centre_eV": -2.01, "lower_mark_eV": -3.2, "upper_mark_eV": -1.0}, "Al 3p": {"electrons_per_atom": 2.4, "centre_eV": -2.79, "lower_mark_eV": -5.0, "upper_mark_eV": -0.6}}, "states_at_the_fermi_level_per_eV_per_atom": 0.49, "mean_states_per_eV_per_atom_in_ranges_from_the_fermi_level": {"−1.5 to 0 eV": 1.13, "−0.3 to 0 eV": 0.43, "0 to 0.3 eV": 0.73, "0 to 1.5 eV": 0.75}, "shares_at_the_fermi_level_percent": {"Ni 3d": 30, "La 5d": 30, "Al 3p": 19, "La 4f": 4, "the rest": 17}, "states_at_the_fermi_level_per_eV_per_atom_of_its_element": {"La 5d": 0.58, "La 4f": 0.075, "Ni 3d": 0.3, "Al 3p": 0.38}}, "structure": {"origin_choice": 2, "cell": {"a": 4.218, "b": 6.596, "c": 5.32}, "sites": [["La", "2a", 0.25, 0.25, 0.1444], ["Ni", "4e", 0.25, 0.061, 0.6208], ["Al", "2b", 0.25, 0.75, 0.3748]], "relaxed_in": "r²SCAN", "starting_structure": "a calculated one from the Alexandria database"}, "ground_state": {"method": "r²SCAN", "program": "our DFT code", "energy_above_hull_meV_per_atom": 7, "magnetic_order": "none"}, "notes_on_the_results": {"notes": ["Within 1.5 eV of the Fermi level the density of states, per eV and atom and averaged over about 0.1 eV, is highest (2.35) at −1.25 eV. It stays above half of that from −2.93 to −0.88 eV, which reaches beyond those 1.5 eV. Within 1.5 eV of the Fermi level it is lowest (0.41) at −0.15 eV.", "The remaining notes are on the crystal's structure and ground state.", "The crystal lies 7 meV per atom above another structure of this formula, one from Alexandria in space group R-3m."]}, "run_times": {"this_property": ["Our DFT code, r²SCAN single point with density of states (8 atoms, 378 k-points, 2,080-point k-mesh for the density of states): 20 s on 16 vCPUs (AMD EPYC)."]}}